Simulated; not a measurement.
{"formula": "Pb2PuO5", "space_group": "C2/m", "property": "refractive index and optical absorption", "method": {"name": "r²SCAN by independent particles, moved to HSE06's gap, without excitons, local fields, phonons or spin–orbit coupling", "program": "dft", "known_error": "We have no test on magnets, and in our tests on 54 other crystals with direct gaps over 1.2 eV, it missed the refractive index measured below the gap by 3% on average."}, "notes": ["Spin–orbit coupling, which is left out, splits a partly filled f shell, and may change the gap and this spectrum markedly.", "The onsets share the error of HSE06's gap. We have no test on such magnets, and in our tests on four magnetic dioxides of actinides HSE06 missed the measured gap by 0.3 eV on average.", "The remaining notes are on the crystal's structure and ground state.", "A partly filled 5f shell has several states in r²SCAN, and a calculation can end in one that is up to 0.1 eV per atom above the lowest, with another gap and another ranking of the magnetic orders.", "r²SCAN puts the filled 5f levels of plutonium too high and the empty ones too low, so the real gap may be much wider than r²SCAN's, as it was by 1.5 to 2 eV in our tests of three dioxides.", "r²SCAN can choose the wrong magnetic order, or give one to a crystal that really has none."], "caution": "Some of these results are doubtful; see the notes after them.", "values": {"refractive_index_at_long_wavelengths": 2.28, "electronic_permittivity": 5.22, "refractive_index_at_589_nm": 2.4, "refractive_index_at_589_nm_by_polarisation": {"at 27° from c": 2.28, "along b": 2.39, "at 54° from a": 2.52}, "birefringence_at_long_wavelengths": 0.223, "birefringence_at_589_nm": 0.244, "abbe_number": null, "onset_of_direct_absorption_at_1_per_μm_eV": 2.68, "onset_above_band_gap_eV": 0.22, "onset_of_direct_absorption_at_10_per_μm_eV": 3.22, "direct_absorption_at_589_nm_per_μm": 0, "efficiency_of_an_ideal_solar_cell_0.5_μm_thick_by_direct_absorption_percent": 6.5}, "structure": {"cell": {"a": 12.01, "b": 4.266, "c": 5.93, "beta": 117.32}, "sites": [["Pb", "4i", 0.3304, 0, 0.2896], ["Pu", "2a", 0, 0, 0], ["O", "2b", 0, 0.5, 0], ["O", "4i", 0.1285, 0, 0.3389], ["O", "4i", 0.1569, 0, 0.9032]], "relaxed_in": "r²SCAN", "starting_structure": "a calculated one from the Alexandria database"}, "ground_state": {"method": "r²SCAN", "program": "dft", "energy_above_hull_meV_per_atom": 52, "magnetic_order": "antiferromagnetic"}, "notes_on_the_results": {"notes": ["Every transition is moved up by 1.43 eV, which makes the least direct gap 2.50 eV, as in HSE06. The band gap in HSE06 is 2.46 eV, and without phonons nothing is absorbed between the two.", "The transition across r²SCAN's least direct gap is forbidden or nearly so: its Kane energy 2|p|²/m is under 0.01 eV. No transition at that point up to 3.0 eV higher has a mean Kane energy of 1 eV.", "Some polarisation reaches 1 per μm at 2.66 eV, but from 2.80 to 3.01 eV none does, and only at 3.13 eV do they all. The first polarisation lies at 41° from a and the last at 9° from c, 71° apart. In between, the strongest absorption falls back to 0.00 per μm, at 2.91 eV.", "Up to 10 eV, the mean ε₂, smoothed by 0.1 eV, has peaks of 1.7 at 3.3 eV, 2.9 at 4.1 eV and 7.2 at 7.5 eV.", "The mean index rises by 0.1267 from 656 to 486 nm, for an Abbe number of 11.0, which doesn't count, since the crystal absorbs at or near those wavelengths.", "Sunlight (AM1.5G) offers 6.7 mA/cm² above the band gap of 2.46 eV, of which a film 500 nm thick on a mirror, with no reflection at its front, absorbs 3.3. With only the radiative loss of a perfect absorber with that gap, a film's efficiency would be 6.5%. That is as uncertain as the absorption near the edge.", "The shift exceeds the gap that it corrects, so the strength of the absorption near the edge is uncertain. Where that absorption is strong, the index is uncertain too, even at long wavelengths. In a magnet one shift for all transitions is crude, and those within an ion's own shell, which colour many such crystals, are missing. Local fields would lower the index and the absorption most for light polarised perpendicular to its layers. In our tests on four layered semiconductors, that index less the one within the layers was 0.2 to 0.6 too high, so a large birefringence may be half the real one, and a small one many times too small or of the wrong sign. With Pb and Pu, spin–orbit coupling could lower the edge by anything from almost nothing to about 1.2 eV, and no value from this spectrum is corrected for that. If p, d or f levels of Pb and Pu form a band edge, spin–orbit coupling mixes them, which can brighten a weak or forbidden transition, though not one that parity forbids, and can shrink the spread between polarisations. r²SCAN misplaces the f levels of Pu, so the transitions from or to them are unreliable.", "A weaker band lies below the main absorption, and the onset at 1 per μm may be either's.", "The remaining notes are on the crystal's structure and ground state.", "The ground state's moments on plutonium are the spins alone, without the orbital moments that spin–orbit coupling brings. The real moments on plutonium, and their order, may be quite different, or they may vanish."]}, "run_times": {"this_property": ["HSE06 single point with band energies, 2 runs (16 atoms, 32 k-points, bands at 2 k-points, spin-polarised): 9.2 to 10 min each on 16 vCPUs (Intel Xeon).", "PBEsol+U single point, 2 runs (16 atoms, 12 k-points, spin-polarised): 10 to 16 s each on 4 vCPUs (Intel Xeon).", "PBEsol+U search for the lowest filling of the orbitals (16 atoms, 12 k-points, spin-polarised, light settings): 44 s on 4 vCPUs (Intel Xeon).", "r²SCAN single point with independent-particle optics, 2 runs (16 atoms, 210 k-points, spin-polarised): 79 s (1 k-point for the optics, 46 empty bands) and 17 min (79 empty bands, k·p interpolation between the k-points) on 16 vCPUs.", "Together these used 10 vCPU-hours."]}}